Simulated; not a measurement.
{"formula": "CuHg2BS4", "space_group": "I-4", "property": "refractive index and optical absorption", "method": {"name": "r²SCAN by independent particles, moved to HSE06's gap, without excitons, local fields, phonons or spin–orbit coupling", "program": "dft", "known_error": "In our tests on 54 crystals with direct gaps over 1.2 eV, it missed the refractive index measured below the gap by 3% on average, while Abbe numbers were about a quarter too high, and absorption near the edge was often only half the measured."}, "notes": ["The onsets share the error of HSE06's gap. In our tests on 80 compounds of Cu or Ag, HSE06 missed the measured gap by 0.35 eV on average, and was usually too narrow.", "The remaining notes are on the crystal's structure and ground state.", "The ground state's two gaps alone don't show whether spin–orbit coupling has inverted the bands.", "r²SCAN puts Cu's and Ag's filled d levels too high, so such a compound's gap is typically 0.6 to 1.1 eV too narrow, and can close."], "caution": "Some of these results are doubtful; see the notes after them.", "values": {"refractive_index_at_long_wavelengths": 2.9, "electronic_permittivity": 8.43, "refractive_index_at_589_nm": 3.25, "refractive_index_at_589_nm_by_polarisation": {"across c": 3.37, "along c": 2.98}, "birefringence_at_long_wavelengths": 0.229, "birefringence_at_589_nm": 0.386, "abbe_number": null, "onset_of_direct_absorption_at_1_per_μm_eV": 1.27, "onset_above_band_gap_eV": 0.02, "onset_of_direct_absorption_at_10_per_μm_eV": 2.3, "direct_absorption_at_589_nm_per_μm": 7.7, "efficiency_of_an_ideal_solar_cell_0.5_μm_thick_by_direct_absorption_percent": 31.8}, "structure": {"cell": {"a": 5.494, "c": 10.191}, "sites": [["Cu", "2a", 0, 0, 0], ["Hg", "2b", 0, 0, 0.5], ["Hg", "2c", 0, 0.5, 0.25], ["B", "2d", 0, 0.5, 0.75], ["S", "8g", 0.1785, 0.2793, 0.8638]], "relaxed_in": "r²SCAN", "starting_structure": "a calculated one from the Alexandria database"}, "ground_state": {"method": "r²SCAN", "program": "dft", "energy_above_hull_meV_per_atom": 34, "magnetic_order": "none"}, "notes_on_the_results": {"notes": ["Every transition is moved up by 0.81 eV, which makes the least direct gap 1.25 eV, as in HSE06. That is also its band gap.", "The transition across r²SCAN's least direct gap, at Γ, is allowed: its Kane energy 2|p|²/m is 2.5 eV, as a mean over polarisations (3.8 across c and 0.00 along c). That is summed over the 2 transitions within about 0.03 eV of the lowest.", "Some polarisation reaches 1 per μm at 1.26 eV, and at 1.45 eV all of them do, a spread of 0.19 eV. By axis, it is first reached at 1.26 eV across c and 1.45 eV along c.", "Up to 8 eV, the mean ε₂, smoothed, has peaks of 8.3 at 3.2 eV, 8.1 at 5.9 eV and 7.9 at 6.9 eV.", "Light of 589 nm lies above the direct gap, so the index there is the real part of a complex one, which we haven't tested and which can change fast with the wavelength. The mean index rises by 0.1275 from 656 to 486 nm, for an Abbe number of 17.6, which doesn't count, since the crystal absorbs at or near those wavelengths.", "Sunlight (AM1.5G) offers 37.4 mA/cm² above the band gap of 1.25 eV, of which a film 500 nm thick on a mirror, with no reflection at its front, absorbs 36.1. With only the radiative loss of a perfect absorber with that gap, a film's efficiency would be 31.8%. That is as uncertain as the absorption near the edge.", "The shift exceeds the gap that it corrects, so the strength of the absorption near the edge is uncertain. Local fields, which are strong in a molecule or a molecular ion, would lower the index most along its bonds, and can halve the birefringence. If p, d or f levels of Hg form a band edge, spin–orbit coupling mixes them, which can shrink the spread between polarisations."]}, "run_times": {"this_property": ["HSE06 single point with band energies (8 atoms, 5×5×5 k-mesh, bands at 2 k-points): 39 s on 16 vCPUs (AMD EPYC).", "r²SCAN single point with independent-particle optics, 2 runs (8 atoms, 200 k-points): 15 s (1 k-point for the optics, 11 empty bands) and 4.8 min (31 empty bands) on 4 vCPUs (AMD EPYC).", "Together these used 31 vCPU-minutes."]}}